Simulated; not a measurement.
{"formula": "SrTeO3", "space_group": "C2", "property": "electric field gradients and quadrupole couplings", "method": {"name": "r²SCAN", "program": "dft", "known_error": "In our tests on 74 crystals, 83 quadrupole couplings of various elements lay typically 10% from the measured ones, and within 25% four times in five, though small ones can be far off."}, "notes": ["The gradients are for atoms at rest. Vzz is the tensor's principal value of largest size. A coupling is the size of eQVzz/h, for the isotope's tabulated quadrupole moment Q (Stone, IAEA, INDC(NDS)-0833, 2021). A site's number counts its element's sites in the structure's order.", "Spin–orbit coupling is left out, which can move the gradients at and beside Te. In our tests it moved some heavy elements' by next to nothing, and Bi's in Bi₂Se₃ by over half.", "The remaining notes are on the crystal's structure and ground state.", "The gap in r²SCAN is typically 20 to 30% too narrow, by our tests."], "caution": "Some of these results are doubtful; see the notes after them.", "values": {"sites": {"Sr1": {"Vzz_1e21_V_per_m2": -3.39, "asymmetry": 0.52, "isotope": "87Sr", "quadrupole_coupling_size_MHz": 25.0, "highest_NQR_line_MHz": 4.08}, "Sr2": {"Vzz_1e21_V_per_m2": 6.37, "asymmetry": 0.64, "isotope": "87Sr", "quadrupole_coupling_size_MHz": 47.0, "highest_NQR_line_MHz": 7.56}, "Sr3": {"Vzz_1e21_V_per_m2": 4.26, "asymmetry": 0.88, "isotope": "87Sr", "quadrupole_coupling_size_MHz": 31.4, "highest_NQR_line_MHz": 4.89}, "Sr4": {"Vzz_1e21_V_per_m2": -3.82, "asymmetry": 0.54, "isotope": "87Sr", "quadrupole_coupling_size_MHz": 28.2, "highest_NQR_line_MHz": 4.59}, "Sr5": {"Vzz_1e21_V_per_m2": 3.27, "asymmetry": 0.38, "isotope": "87Sr", "quadrupole_coupling_size_MHz": 24.1, "highest_NQR_line_MHz": 3.97}, "Sr6": {"Vzz_1e21_V_per_m2": 5.4, "asymmetry": 0.61, "isotope": "87Sr", "quadrupole_coupling_size_MHz": 39.9, "highest_NQR_line_MHz": 6.44}, "Sr7": {"Vzz_1e21_V_per_m2": 6.03, "asymmetry": 0.82, "isotope": "87Sr", "quadrupole_coupling_size_MHz": 44.4, "highest_NQR_line_MHz": 6.98}, "Te1": {"Vzz_1e21_V_per_m2": -42.7, "asymmetry": 0.24}, "Te2": {"Vzz_1e21_V_per_m2": -41.2, "asymmetry": 0.13}, "Te3": {"Vzz_1e21_V_per_m2": -43.1, "asymmetry": 0.08}, "Te4": {"Vzz_1e21_V_per_m2": -43.2, "asymmetry": 0.18}, "Te5": {"Vzz_1e21_V_per_m2": -44.4, "asymmetry": 0.11}, "Te6": {"Vzz_1e21_V_per_m2": -47.7, "asymmetry": 0.12}, "O1": {"Vzz_1e21_V_per_m2": 10.6, "asymmetry": 0.17, "Vzz_axis": "towards a neighbouring Te", "isotope": "17O", "quadrupole_coupling_size_MHz": 6.57, "highest_NQR_line_MHz": 1.96}, "O2": {"Vzz_1e21_V_per_m2": 10.7, "asymmetry": 0.16, "Vzz_axis": "towards a neighbouring Te", "isotope": "17O", "quadrupole_coupling_size_MHz": 6.62, "highest_NQR_line_MHz": 1.98}, "O3": {"Vzz_1e21_V_per_m2": 10.2, "asymmetry": 0.2, "Vzz_axis": "towards a neighbouring Te", "isotope": "17O", "quadrupole_coupling_size_MHz": 6.33, "highest_NQR_line_MHz": 1.88}, "O4": {"Vzz_1e21_V_per_m2": 10.7, "asymmetry": 0.16, "Vzz_axis": "towards a neighbouring Te", "isotope": "17O", "quadrupole_coupling_size_MHz": 6.62, "highest_NQR_line_MHz": 1.98}, "O5": {"Vzz_1e21_V_per_m2": 10.1, "asymmetry": 0.19, "Vzz_axis": "towards a neighbouring Te", "isotope": "17O", "quadrupole_coupling_size_MHz": 6.23, "highest_NQR_line_MHz": 1.86}, "O6": {"Vzz_1e21_V_per_m2": 10.4, "asymmetry": 0.09, "Vzz_axis": "towards a neighbouring Te", "isotope": "17O", "quadrupole_coupling_size_MHz": 6.46, "highest_NQR_line_MHz": 1.93}, "O7": {"Vzz_1e21_V_per_m2": 10.7, "asymmetry": 0.17, "Vzz_axis": "towards a neighbouring Te", "isotope": "17O", "quadrupole_coupling_size_MHz": 6.62, "highest_NQR_line_MHz": 1.98}, "O8": {"Vzz_1e21_V_per_m2": 11.3, "asymmetry": 0.19, "Vzz_axis": "towards a neighbouring Te", "isotope": "17O", "quadrupole_coupling_size_MHz": 6.97, "highest_NQR_line_MHz": 2.08}, "O9": {"Vzz_1e21_V_per_m2": 10.0, "asymmetry": 0.12, "Vzz_axis": "towards a neighbouring Te", "isotope": "17O", "quadrupole_coupling_size_MHz": 6.21, "highest_NQR_line_MHz": 1.86}, "O10": {"Vzz_1e21_V_per_m2": 10.9, "asymmetry": 0.03, "Vzz_axis": "towards a neighbouring Te", "isotope": "17O", "quadrupole_coupling_size_MHz": 6.76, "highest_NQR_line_MHz": 2.03}, "O11": {"Vzz_1e21_V_per_m2": 10.2, "asymmetry": 0.18, "Vzz_axis": "towards a neighbouring Te", "isotope": "17O", "quadrupole_coupling_size_MHz": 6.33, "highest_NQR_line_MHz": 1.89}, "O12": {"Vzz_1e21_V_per_m2": 10.2, "asymmetry": 0.17, "Vzz_axis": "towards a neighbouring Te", "isotope": "17O", "quadrupole_coupling_size_MHz": 6.33, "highest_NQR_line_MHz": 1.89}, "O13": {"Vzz_1e21_V_per_m2": 10.6, "asymmetry": 0.21, "Vzz_axis": "towards a neighbouring Te", "isotope": "17O", "quadrupole_coupling_size_MHz": 6.54, "highest_NQR_line_MHz": 1.95}, "O14": {"Vzz_1e21_V_per_m2": 9.62, "asymmetry": 0.3, "Vzz_axis": "towards a neighbouring Te", "isotope": "17O", "quadrupole_coupling_size_MHz": 5.96, "highest_NQR_line_MHz": 1.76}, "O15": {"Vzz_1e21_V_per_m2": 10.3, "asymmetry": 0.23, "Vzz_axis": "towards a neighbouring Te", "isotope": "17O", "quadrupole_coupling_size_MHz": 6.37, "highest_NQR_line_MHz": 1.89}, "O16": {"Vzz_1e21_V_per_m2": 10.4, "asymmetry": 0.14, "Vzz_axis": "towards a neighbouring Te", "isotope": "17O", "quadrupole_coupling_size_MHz": 6.44, "highest_NQR_line_MHz": 1.92}, "O17": {"Vzz_1e21_V_per_m2": 9.76, "asymmetry": 0.24, "Vzz_axis": "towards a neighbouring Te", "isotope": "17O", "quadrupole_coupling_size_MHz": 6.04, "highest_NQR_line_MHz": 1.79}, "O18": {"Vzz_1e21_V_per_m2": 11.6, "asymmetry": 0.19, "Vzz_axis": "towards a neighbouring Te", "isotope": "17O", "quadrupole_coupling_size_MHz": 7.21, "highest_NQR_line_MHz": 2.15}}}, "structure": {"cell": {"a": 28.215, "b": 5.914, "c": 15.323, "beta": 122.08}, "sites": [["Sr", "2a", 0, 0, 0], ["Sr", "2b", 0, 0.4919, 0.5], ["Sr", "4c", 0.1225, 0.0124, 0.6065], ["Sr", "4c", 0.1228, 0.5389, 0.4174], ["Sr", "4c", 0.1271, 0.5298, 0.1571], ["Sr", "4c", 0.2443, 0.0556, 0.2805], ["Sr", "4c", 0.2471, 0.5631, 0.1111], ["Te", "4c", 0.0069, 0.0303, 0.3493], ["Te", "4c", 0.0212, 0.5263, 0.8523], ["Te", "4c", 0.1132, 0.0389, 0.2773], ["Te", "4c", 0.1471, 0.5556, 0.781], ["Te", "4c", 0.1495, 0.0143, 0.0018], ["Te", "4c", 0.2372, 0.0475, 0.5814], ["O", "4c", 0.0189, 0.2297, 0.8868], ["O", "4c", 0.0437, 0.1339, 0.6178], ["O", "4c", 0.0468, 0.7902, 0.4393], ["O", "4c", 0.0505, 0.6689, 0.9791], ["O", "4c", 0.0549, 0.6074, 0.2143], ["O", "4c", 0.0608, 0.2531, 0.427], ["O", "4c", 0.0859, 0.6351, 0.6547], ["O", "4c", 0.0965, 0.0949, 0.1446], ["O", "4c", 0.1621, 0.2843, 0.3377], ["O", "4c", 0.1679, 0.8157, 0.3155], ["O", "4c", 0.1705, 0.2938, 0.0679], ["O", "4c", 0.176, 0.3026, 0.7522], ["O", "4c", 0.1794, 0.8306, 0.1185], ["O", "4c", 0.1831, 0.8185, 0.5459], ["O", "4c", 0.1925, 0.2946, 0.5705], ["O", "4c", 0.1939, 0.7618, 0.7707], ["O", "4c", 0.2094, 0.953, 0.985], ["O", "4c", 0.233, 0.497, 0.2783]], "relaxed_in": "r²SCAN", "starting_structure": "a measured one from the Crystallography Open Database"}, "ground_state": {"method": "r²SCAN", "program": "dft", "energy_above_hull_meV_per_atom": 0, "magnetic_order": "none"}, "notes_on_the_results": {"notes": ["By Löwdin's projections, O10's p orbital along the axis of Vzz holds 1.47 electrons, and the two across it 1.78 each on average; O18's p orbital along the axis of Vzz holds 1.45 electrons, and the two across it 1.77 each on average; O8's p orbital along the axis of Vzz holds 1.46 electrons, and the two across it 1.77 each on average. These counts move charge from anions to cations, so they compare only between sites with like neighbours, and to about 0.03 electron. In our tests such counts followed large changes of a gradient, but not always those of about 10%.", "Where the asymmetry is near 1, Vzz's sign and axis say little."]}, "run_times": {"this_property": ["r²SCAN single point with electric field gradients (60 atoms, 40 k-points): 56 s on 16 vCPUs (AMD EPYC).", "r²SCAN single point (60 atoms, 40 k-points): 74 s on 16 vCPUs (AMD EPYC).", "Together these used 35 vCPU-minutes."]}}